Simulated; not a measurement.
{"formula": "Ti3O3N2", "space_group": "Cmcm", "property": "band gap", "method": {"name": "HSE06, without phonons or spin–orbit coupling, but for the values that name the coupling", "program": "dft", "known_error": "In our tests on 25 oxides of early transition metals to which it gave 2 to 4 eV, HSE06 missed the measured gap, mostly an edge of absorption, by 0.4 eV on average, and was usually too wide."}, "notes": ["Coordinates of k are in the reciprocal axes of the conventional cell."], "values": {"band_gap_eV": 2.73, "gap_type": "indirect", "valence_top_at": "Γ", "conduction_bottom_at": "zone-boundary point k = (0, 1, 0)", "least_direct_gap_eV": 2.85, "least_direct_gap_at": "Γ", "band_gap_with_spin_orbit_eV": 2.73}, "structure": {"cell": {"a": 3.813, "b": 9.749, "c": 9.833}, "sites": [["Ti", "4c", 0, 0.1992, 0.25], ["Ti", "8f", 0, 0.1433, 0.5528], ["O", "4c", 0, 0.7511, 0.25], ["O", "8f", 0, 0.0449, 0.118], ["N", "8f", 0, 0.3071, 0.0772]], "relaxed_in": "r²SCAN", "starting_structure": "a calculated one from the Materials Project"}, "ground_state": {"method": "r²SCAN", "program": "dft", "energy_above_hull_meV_per_atom": 14, "band_gap_eV": 1.86, "magnetic_order": "none"}, "notes_on_the_results": {"notes": ["Spin–orbit coupling doesn't change the gap in r²SCAN on this structure, and so is taken not to change HSE06's."]}, "run_times": {"this_property": ["HSE06 single point with band energies (16 atoms, 81 k-points, bands at 3 k-points): 51 s on 16 vCPUs (AMD EPYC).", "r²SCAN+SOC single point with band energies (16 atoms, 48 k-points, with a search for the band edges): 81 s on 16 vCPUs (AMD EPYC).", "Together these used 35 vCPU-minutes.", "Of these, the runs added for a study of the band edges with spin–orbit coupling used 22 vCPU-minutes."]}}